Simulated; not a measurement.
{"series": "Ions by the loss of Cl from ZrHₙCl, in the gas", "what_changes": "the number of H ligands, n", "about": "These values are gathered from the members' own records, and the series may have further members that aren't given here. A pair of members is compared in the methods that have both. The methods disagree on it if two put it in opposite orders, each by more than any stated margin, and it's otherwise too close to tell if one is within that margin. Signs are counted likewise. A percentage is null where the mean size is within the margin. Agreement between methods doesn't show that they're right.", "quantities": [{"quantity": "the threshold at 0 K of dissociative attachment, with the electron on what is lost, in eV", "methods_and_checks": ["A threshold is the least energy that an electron has to bring for the parts at rest, with no barrier or resonance calculated, and a negative one means that the step gives out energy. Single points in PySCF, in a triple-zeta basis with diffuse functions (quadruple zeta for CCSD(T)), on ωB97X-D3(BJ) structures, with a shared spin–orbit shift and, unless the value is vertical, zero-point energy. A member may never have been made. Each ion has the lowest form that any start reached. Other isomers weren't searched for, and may lie lower. Thresholds of attachment aren't checked against measurements."], "members": [{"member": "e⁻ + ZrCl → Zr + Cl⁻", "note": "The doublet of ZrCl lies too close to its quartet to be sure of its spin. One determinant may give only part of the spin–orbit lowering of the free Zr, so thresholds that produce it may be too high.", "ωB97M-V": 1.05, "PBE0-D3(BJ)": 1.49, "r²SCAN-D4": 1.52, "B2GP-PLYP-D3(BJ)": 1.11, "CCSD(T)": 0.96}, {"member": "e⁻ + ZrHCl → ZrH + Cl⁻", "note": "The doublet of ZrH lies too close to its quartet to be sure of its spin.", "ωB97M-V": 1.68, "PBE0-D3(BJ)": 1.63, "r²SCAN-D4": 1.59, "B2GP-PLYP-D3(BJ)": 1.81, "CCSD(T)": 1.78}, {"member": "e⁻ + ZrH2Cl → ZrH2 + Cl⁻", "note": "ZrH2Cl keeps 1 imaginary mode, of up to 67i cm⁻¹, which pushing the atoms that way didn't remove.", "ωB97M-V": 1.77, "PBE0-D3(BJ)": 1.73, "r²SCAN-D4": 1.72, "B2GP-PLYP-D3(BJ)": 1.88, "CCSD(T)": 1.88}, {"member": "e⁻ + ZrH3Cl → ZrH3 + Cl⁻", "ωB97M-V": 1.69, "PBE0-D3(BJ)": 1.71, "r²SCAN-D4": 1.73, "B2GP-PLYP-D3(BJ)": 1.8, "CCSD(T)": 1.77}], "agreement": {"margin": 0.05, "all methods": {"on_each_member's_sign": {"agree": 4, "disagree": 0}, "on_each_pair's_order": {"agree": 4, "disagree": 0, "too_close_to_tell": 2}}, "PBE0-D3(BJ) against ωB97M-V": {"on_each_member's_sign": {"agree": 4, "disagree": 0}, "on_each_pair's_order": {"agree": 4, "disagree": 0, "too_close_to_tell": 2}, "mean_difference": 0.0925, "mean_absolute_difference_as_percent_of_the_mean_size": 8.9, "mean_absolute_difference_in_changes_between_members_as_percent_of_their_mean_size": 70.5}, "r²SCAN-D4 against ωB97M-V": {"on_each_member's_sign": {"agree": 4, "disagree": 0}, "on_each_pair's_order": {"agree": 4, "disagree": 0, "too_close_to_tell": 2}, "mean_difference": 0.0925, "mean_absolute_difference_as_percent_of_the_mean_size": 10.5, "mean_absolute_difference_in_changes_between_members_as_percent_of_their_mean_size": 81.6}, "B2GP-PLYP-D3(BJ) against ωB97M-V": {"on_each_member's_sign": {"agree": 4, "disagree": 0}, "on_each_pair's_order": {"agree": 5, "disagree": 0, "too_close_to_tell": 1}, "mean_difference": 0.103, "mean_absolute_difference_as_percent_of_the_mean_size": 6.6, "mean_absolute_difference_in_changes_between_members_as_percent_of_their_mean_size": 9.7}, "CCSD(T) against ωB97M-V": {"on_each_member's_sign": {"agree": 4, "disagree": 0}, "on_each_pair's_order": {"agree": 5, "disagree": 0, "too_close_to_tell": 1}, "mean_difference": 0.05, "mean_absolute_difference_as_percent_of_the_mean_size": 6.1, "mean_absolute_difference_in_changes_between_members_as_percent_of_their_mean_size": 28.6}}}, {"quantity": "the threshold at 0 K of dissociative ionisation, in eV", "methods_and_checks": ["A threshold is the least energy that an electron has to bring for the parts at rest, with no barrier or resonance calculated, and a negative one means that the step gives out energy. Single points in PySCF, in a triple-zeta basis with diffuse functions (quadruple zeta for CCSD(T)), on ωB97X-D3(BJ) structures, with a shared spin–orbit shift and, unless the value is vertical, zero-point energy. A member may never have been made. Each ion has the lowest form that any start reached. Other isomers weren't searched for, and may lie lower. The check that follows covers only the members that are marked as within it. On 16 measured thresholds of dissociative ionisation (of halomethanes, three hydrides and three carbonyls), ωB97M-V is off by a mean of 0.25 eV (2.1%), which passes the limit of 3% that was set beforehand, as do its trends."], "members": [{"member": "e⁻ + ZrCl → Zr⁺ + Cl + 2 e⁻", "note": "The doublet of ZrCl lies too close to its quartet to be sure of its spin. One determinant may give only part of the spin–orbit lowering of the free Zr⁺, so thresholds that produce it may be too high.", "ωB97M-V": 11.2, "PBE0-D3(BJ)": 11.33, "r²SCAN-D4": 11.45, "B2GP-PLYP-D3(BJ)": 11.14, "CCSD(T)": 11.11}, {"member": "e⁻ + ZrHCl → ZrH⁺ + Cl + 2 e⁻", "ωB97M-V": 11.69, "PBE0-D3(BJ)": 11.81, "r²SCAN-D4": 11.97, "B2GP-PLYP-D3(BJ)": 11.82, "CCSD(T)": 11.86}, {"member": "e⁻ + ZrH2Cl → ZrH2⁺ + Cl + 2 e⁻", "note": "ZrH2Cl keeps 1 imaginary mode, of up to 67i cm⁻¹, which pushing the atoms that way didn't remove.", "ωB97M-V": 12.22, "PBE0-D3(BJ)": 12.28, "r²SCAN-D4": 12.45, "B2GP-PLYP-D3(BJ)": 12.35, "CCSD(T)": 12.37}, {"member": "e⁻ + ZrH3Cl → ZrH3⁺ + Cl + 2 e⁻", "ωB97M-V": 12.68, "PBE0-D3(BJ)": 12.69, "r²SCAN-D4": 12.81, "B2GP-PLYP-D3(BJ)": 12.75, "CCSD(T)": 12.72}], "agreement": {"margin": 0.05, "all methods": {"on_each_member's_sign": {"agree": 4, "disagree": 0}, "on_each_pair's_order": {"agree": 6, "disagree": 0}}, "PBE0-D3(BJ) against ωB97M-V": {"on_each_member's_sign": {"agree": 4, "disagree": 0}, "on_each_pair's_order": {"agree": 6, "disagree": 0}, "mean_difference": 0.08, "mean_absolute_difference_as_percent_of_the_mean_size": 0.7, "mean_absolute_difference_in_changes_between_members_as_percent_of_their_mean_size": 8.5}, "r²SCAN-D4 against ωB97M-V": {"on_each_member's_sign": {"agree": 4, "disagree": 0}, "on_each_pair's_order": {"agree": 6, "disagree": 0}, "mean_difference": 0.223, "mean_absolute_difference_as_percent_of_the_mean_size": 1.9, "mean_absolute_difference_in_changes_between_members_as_percent_of_their_mean_size": 9.5}, "B2GP-PLYP-D3(BJ) against ωB97M-V": {"on_each_member's_sign": {"agree": 4, "disagree": 0}, "on_each_pair's_order": {"agree": 6, "disagree": 0}, "mean_difference": 0.0675, "mean_absolute_difference_as_percent_of_the_mean_size": 0.8, "mean_absolute_difference_in_changes_between_members_as_percent_of_their_mean_size": 12.7}, "CCSD(T) against ωB97M-V": {"on_each_member's_sign": {"agree": 4, "disagree": 0}, "on_each_pair's_order": {"agree": 6, "disagree": 0}, "mean_difference": 0.0675, "mean_absolute_difference_as_percent_of_the_mean_size": 0.9, "mean_absolute_difference_in_changes_between_members_as_percent_of_their_mean_size": 17.9}}}, {"quantity": "the threshold at 0 K of dissociative attachment, with the electron on what remains, in eV", "methods_and_checks": ["A threshold is the least energy that an electron has to bring for the parts at rest, with no barrier or resonance calculated, and a negative one means that the step gives out energy. Single points in PySCF, in a triple-zeta basis with diffuse functions (quadruple zeta for CCSD(T)), on ωB97X-D3(BJ) structures, with a shared spin–orbit shift and, unless the value is vertical, zero-point energy. A member may never have been made. Each ion has the lowest form that any start reached. Other isomers weren't searched for, and may lie lower. Thresholds of attachment aren't checked against measurements."], "members": [{"member": "e⁻ + ZrCl → Zr⁻ + Cl", "note": "The doublet of ZrCl lies too close to its quartet to be sure of its spin. One determinant may give only part of the spin–orbit lowering of the free Zr⁻, so thresholds that produce it may be too high.", "ωB97M-V": 4.35, "PBE0-D3(BJ)": 4.4, "r²SCAN-D4": 4.42, "B2GP-PLYP-D3(BJ)": 4.43, "CCSD(T)": 4.17}, {"member": "e⁻ + ZrHCl → ZrH⁻ + Cl", "note": "In the reference determinant of B2GP-PLYP-D3(BJ), ZrH⁻ is a mixture of spins (⟨S²⟩ is 2.27, against 2.00 for a pure triplet), which makes B2GP-PLYP-D3(BJ) less sure.", "ωB97M-V": 4.51, "PBE0-D3(BJ)": 4.53, "r²SCAN-D4": 4.56, "B2GP-PLYP-D3(BJ)": 4.62, "CCSD(T)": 4.36}, {"member": "e⁻ + ZrH2Cl → ZrH2⁻ + Cl", "note": "ZrH2Cl keeps 1 imaginary mode, of up to 67i cm⁻¹, which pushing the atoms that way didn't remove. In the reference determinant of B2GP-PLYP-D3(BJ), ZrH2⁻ is a mixture of spins (⟨S²⟩ is 1.32, against 0.75 for a pure doublet), which makes B2GP-PLYP-D3(BJ) less sure.", "ωB97M-V": 4.65, "PBE0-D3(BJ)": 4.64, "r²SCAN-D4": 4.66, "B2GP-PLYP-D3(BJ)": 4.81, "CCSD(T)": 4.54}, {"member": "e⁻ + ZrH3Cl → ZrH3⁻ + Cl", "note": "The singlet of ZrH3⁻ lies too close to its triplet to be sure of its spin.", "ωB97M-V": 4.55, "PBE0-D3(BJ)": 4.45, "r²SCAN-D4": 4.47, "B2GP-PLYP-D3(BJ)": 4.68, "CCSD(T)": 4.58}], "agreement": {"margin": 0.05, "all methods": {"on_each_member's_sign": {"agree": 4, "disagree": 0}, "on_each_pair's_order": {"agree": 3, "disagree": 1, "too_close_to_tell": 2}}, "PBE0-D3(BJ) against ωB97M-V": {"on_each_member's_sign": {"agree": 4, "disagree": 0}, "on_each_pair's_order": {"agree": 4, "disagree": 0, "too_close_to_tell": 2}, "mean_difference": -0.01, "mean_absolute_difference_as_percent_of_the_mean_size": 1.0, "mean_absolute_difference_in_changes_between_members_as_percent_of_their_mean_size": 51.1}, "r²SCAN-D4 against ωB97M-V": {"on_each_member's_sign": {"agree": 4, "disagree": 0}, "on_each_pair's_order": {"agree": 4, "disagree": 0, "too_close_to_tell": 2}, "mean_difference": 0.0125, "mean_absolute_difference_as_percent_of_the_mean_size": 1.2, "mean_absolute_difference_in_changes_between_members_as_percent_of_their_mean_size": 52.1}, "B2GP-PLYP-D3(BJ) against ωB97M-V": {"on_each_member's_sign": {"agree": 4, "disagree": 0}, "on_each_pair's_order": {"agree": 5, "disagree": 0, "too_close_to_tell": 1}, "mean_difference": 0.12, "mean_absolute_difference_as_percent_of_the_mean_size": 2.7, "mean_absolute_difference_in_changes_between_members_as_percent_of_their_mean_size": 27.7}, "CCSD(T) against ωB97M-V": {"on_each_member's_sign": {"agree": 4, "disagree": 0}, "on_each_pair's_order": {"agree": 4, "disagree": 0, "too_close_to_tell": 2}, "mean_difference": -0.102, "mean_absolute_difference_as_percent_of_the_mean_size": 2.6, "mean_absolute_difference_in_changes_between_members_as_percent_of_their_mean_size": 71.3}}}]}